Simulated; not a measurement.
{"formula": "BaCu4VO(PO4)4", "space_group": "P42_12", "property": "electronic permittivity and Born charges", "method": {"name": "HSE06 perturbation theory, with the ions held, on the structure from r²SCAN+U (U = 1 eV on V), in its magnetic order and averaged over that order's domains", "program": "dft", "known_error": "In our tests of HSE06 on 15 magnetic insulators, beside four in which it gave no value or didn't finish, the electronic permittivity was typically 6% from the measured one, and no crystal's mean error was much over 10%, except in two compounds of Eu, whose values were 20 and 51% too high."}, "notes": ["The indices and the reflectance, at normal incidence, hold well below the gap and above the vibrations, and the polarisability is by Clausius and Mossotti's relation. A single permittivity is a mean over directions, and the single index and the reflectance follow from the mean electronic permittivity. The principal indices are listed lowest first, and the birefringence is their spread.", "Tensors have x along a and y in the plane of a and b, and a Born tensor is that of the atom at its site's listed position, with a row for each direction of the field. An element's sites are numbered in the structure's order.", "The structure's stability wasn't tested in HSE06.", "The remaining notes are on the crystal's structure and ground state.", "r²SCAN+U can choose the wrong magnetic order, or give one to a crystal that really has none."], "caution": "Some of these results are doubtful; see the notes after them.", "values": {"electronic_permittivity": 3.16, "refractive_index": 1.78, "principal_refractive_indices": [1.774, 1.781, 1.781], "birefringence": 0.008, "reflectance_below_the_gap": 0.079, "electronic_polarisability_Å3_per_formula_unit": 32.9, "electronic_permittivity_tensor": [[3.17, 0, 0], [0, 3.17, 0], [0, 0, 3.15]], "born_charges_e": [{"site": "Ba", "mean": 2.86, "tensor": [[2.77, -0.17, 0], [-0.17, 2.77, 0], [0, 0, 3.03]]}, {"site": "Cu", "mean": 2.03, "tensor": [[2.76, 0.1, -0.06], [0.09, 1.48, 0.43], [0, 0.19, 1.84]]}, {"site": "V", "mean": 3.83, "tensor": [[3.66, 0.19, 0], [-0.19, 3.66, 0], [0, 0, 4.17]]}, {"site": "P", "mean": 3.84, "tensor": [[3.85, 0.35, -0.17], [0.51, 3.77, -0.27], [-0.11, 0.27, 3.92]]}, {"site": "O1", "mean": -1.81, "tensor": [[-0.96, -0.02, 0], [0.02, -0.96, 0], [0, 0, -3.5]]}, {"site": "O2", "mean": -1.88, "tensor": [[-1.79, -0.8, 0.79], [-0.87, -2.03, 0.81], [0.78, 0.65, -1.81]]}, {"site": "O3", "mean": -1.77, "tensor": [[-2.69, -0.03, 0.15], [-0.16, -1.27, 0.32], [0.01, 0.2, -1.35]]}, {"site": "O4", "mean": -1.74, "tensor": [[-1.51, 0.07, -0.43], [0.06, -1.48, -0.47], [-0.4, -0.53, -2.23]]}, {"site": "O5", "mean": -1.71, "tensor": [[-2.62, -0.06, 0.08], [0.05, -1.22, -0.25], [0, -0.07, -1.3]]}]}, "structure": {"cell": {"a": 9.558, "c": 7.192}, "sites": [["Ba", "2a", 0, 0, 0], ["Cu", "8g", 0.0167, 0.2653, 0.4048], ["V", "2c", 0, 0.5, 0.9782], ["P", "8g", 0.1865, 0.7221, 0.7378], ["O", "2c", 0, 0.5, 0.2048], ["O", "8g", 0.0986, 0.6695, 0.9008], ["O", "8g", 0.1197, 0.8409, 0.2722], ["O", "8g", 0.1329, 0.6532, 0.5525], ["O", "8g", 0.1584, 0.1836, 0.2438]], "relaxed_in": "r²SCAN+U (U = 1 eV on V)", "starting_structure": "a measured one from the Crystallography Open Database"}, "ground_state": {"method": "r²SCAN+U", "program": "dft", "energy_above_hull_meV_per_atom": 0, "magnetic_order": "antiferromagnetic"}, "notes_on_the_results": {"notes": ["Where the gap without exact exchange is narrow or closed, as it is here, HSE06's electronic permittivity can be far off.", "The remaining notes are on the crystal's structure and ground state.", "The crystal has moments on Cu, which has no U, and in our tests on such compounds the gap in r²SCAN+U was typically a third of HSE06's."]}, "run_times": {"this_property": ["HSE06 single point (108 atoms, 2×2×2 k-mesh, spin-polarised): 1.8 h on 32 vCPUs (Intel Xeon).", "HSE06 DFPT permittivity and Born charges with their ground state (108 atoms, 2×2×2 k-mesh, further k-points of its own for the field's response, spin-polarised): 2.0 h on 32 vCPUs (Intel Xeon).", "Together these used 124 vCPU-hours."]}}